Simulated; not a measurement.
{"formula": "AgZnPO4", "space_group": "P2_1", "property": "point defect", "of": {"defect": "Mn on Zn's site", "site": ["Zn", "2a", 0.0555, 0.6927, 0.6689]}, "method": {"name": "HSE06 supercell at one k-point, with the atoms held where r²SCAN left them after a search in PBEsol, and corrected for its size", "program": "VASP 6.6.1, with our DFT code for the band gap and the permittivities, and pydefect 0.10.1 for the correction", "known_error": "Twelve levels of V to Ni in five semiconductors, none an oxide or halide, lay 0.2 eV too near the valence band on average and up to 0.75."}, "notes": ["VASP then ran HSE06 on five of the defect's structures and on the perfect cell, with the atoms held. Those are the states that were stable in r²SCAN or might become so, with any other spin that lay lowest in PBEsol but that neither of the two could hold, and the hybrid hasn't tested any other charge. The valence-band top is the perfect cell's highest level, moved by r²SCAN's step from its k-point to the true top, and the gap of 3.9 eV is HSE06's by our DFT code.", "Only the nearest neighbours are listed, so longer bonds may be left out.", "The remaining notes are on the crystal's structure and ground state.", "r²SCAN puts Cu's and Ag's filled d levels too high, so such a compound's gap is typically 0.8 to 1.5 eV too narrow, and can close."], "caution": "Some of these results are doubtful; see the notes after them.", "structure": {"cell": {"a": 5.009, "b": 8.322, "c": 8.889, "beta": 90.42}, "sites": [["Ag", "2a", 0.0392, 0, -0.0018], ["Ag", "2a", 0.459, 0.0055, 0.5073], ["Zn", "2a", 0.0555, 0.6927, 0.6689], ["Zn", "2a", 0.4785, 0.6879, 0.171], ["P", "2a", 0.0211, 0.3098, 0.6652], ["P", "2a", 0.4368, 0.2979, 0.1655], ["O", "2a", 0.1574, 0.7789, 0.474], ["O", "2a", 0.1641, 0.8195, 0.1967], ["O", "2a", 0.1734, 0.4703, 0.6519], ["O", "2a", 0.2301, 0.1745, 0.6821], ["O", "2a", 0.2565, 0.798, 0.8266], ["O", "2a", 0.3243, 0.2101, 0.3039], ["O", "2a", 0.3289, 0.4717, 0.163], ["O", "2a", 0.3403, 0.2139, 0.0199]], "relaxed_in": "r²SCAN", "starting_structure": "a calculated one from the Alexandria database"}, "values": {"host_band_gap_eV": 3.89, "stable_charges": [1, 0], "further_charges_may_be_stable": true, "transition_levels": [{"charges": "+1/0", "above_valence_band_eV": 0.71, "below_conduction_band_eV": 3.19}]}, "ground_state": {"method": "r²SCAN", "program": "our DFT code", "energy_above_hull_meV_per_atom": 9, "magnetic_order": "none"}, "notes_on_the_results": {"notes": ["Charges from +3 to −1 were calculated, in a supercell of 56 atoms whose images lie 9.7 Å apart. There, at one mean-value k-point, away from Γ, VASP relaxed 32 defect structures with PBEsol, and then, with r²SCAN, the best at each charge that the defect held. A relaxation stops, often at its first step in the second functional, once it is predicted to gain under 4 meV more in the first or 8 meV in the second, and that gain is counted. One that runs out of steps may have up to 50 meV left. The size correction (after Kumagai and Oba) uses a static permittivity of 8.0 to 8.6 by axis. Of two sites it is on the one that is lowest at a charge of +3, by 0.04 eV in PBEsol. Its other charges were started only there, and on another site its levels may differ.", "As the Fermi level rises through the gap, the defect's charge goes from +1 to 0. (+1/0) lies 0.71 eV above the valence-band top and 3.19 eV below the conduction-band bottom. No negative state was found to be stable in the gap.", "Counting from the valence-band top, the study from r²SCAN's energies, in the same gap, has (+1/0) at 1.16 eV.", "At a charge of +1, with four unpaired electrons and 96% of the atoms' spin on one Mn, it has 4 O at 1.87 to 1.98 Å, where Zn had 4 O at 1.94 Å, and lies 0.3 Å off the site. At a charge of 0, with five unpaired electrons and 96% of the atoms' spin on one Mn, it has 4 O at 2.02 Å, where Zn had 4 O at 1.94 Å.", "In HSE06 some of the charge is in a band at a charge of −1, so that state is left out.", "At a charge of +3 the run of a structure that isn't among the stable ones in r²SCAN didn't finish soundly, and is left out.", "Where Mn has a partly filled d or f shell, its levels are less sure, since its structures and spins come from semilocal functionals, and a hybrid too can misplace such a shell. At a charge of +3 a state with two unpaired electrons lay lowest in PBEsol, but had some of its charge in a band. So the one that was kept, with no unpaired electrons, may be an excited state, and that charge more stable than it seems.", "In the study in r²SCAN, the last hole at a charge of +1 is bound hardly more deeply, if at all, than one that traps itself in the perfect crystal, which gains 1.08 eV with its self-interaction avoided. So it may belong or pass to the host, and that charge may not be stable. HSE06 often makes so wide a gap too narrow, by a few tenths of an eV or, in the widest, by over 2 eV, so levels may lie further from one edge or both than is given, and one just inside the true gap may be missed.", "The remaining notes are on the crystal's structure and ground state.", "The crystal lies 9 meV per atom above another structure of this formula, a measured one (COD 2228075) in space group P2_1/c."]}, "run_times": {"this_property": ["Our DFT code, r²SCAN single point (28 atoms, 24 k-points): 37 s on 4 vCPUs (Intel Xeon).", "Our DFT code, HSE06 single point with band energies (28 atoms, 45 k-points, bands at 4 k-points): 10 min on 16 vCPUs (Intel Xeon).", "Our DFT code, r²SCAN single point with band energies (28 atoms, 54 k-points, bands at 4 k-points): 16 s on 16 vCPUs (Intel Xeon).", "Our DFT code, r²SCAN DFPT Γ-point phonons, permittivity and Born charges with their ground state (28 atoms, 54 k-points, further k-points of its own for the field's response): 5.4 min on 16 vCPUs (Intel Xeon).", "pydefect, finite-size charge corrections, 35 runs: 2 to 3 s each on 4 vCPUs, summing to 79 s.", "Its runs, timed or not, include those on the perfect crystal, and the semilocal search for the defect's structures."]}}